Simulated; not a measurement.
{"formula": "C8H16O5Sn", "space_group": "C2/c", "property": "relaxed structure and formation energy", "method": {"name": "r²SCAN+rVV10", "program": "dft", "known_error": "On molecular and organic crystals with hydrogen in our tests, none with a Hubbard U, it put 14 formation energies 0.1 eV per atom below their measured enthalpies, and made volumes 5% too small, on average. Its competing phases and elements may have used one too. Put on one zero, their energies agreed within 0.13 meV per atom in nine of ten, but about one magnetic run in fifty ended in another state."}, "notes": ["The values with spin–orbit coupling rest on a further run, with no atom moved. All the others leave it out.", "The hull is built from a list of measured and predicted phases of these elements, in the same method. Most of those were relaxed by a learned potential and then loosely by DFT, which in a few left the potential's cell as it was.", "The formation energy leaves out zero-point energy, which matters with so much hydrogen.", "An organic compound can lie far above the hull and still keep, since its bonds change only over high barriers.", "The groups are judged by their atoms' distances, and leave out bonds to metals.", "A label such as H1 counts that element's sites, in the structure's order.", "Our list of phases has no other structure of this formula, so none was compared.", "The gap in r²SCAN+rVV10 is typically 20 to 30% too narrow, by our tests."], "structure": {"cell": {"a": 16.526, "b": 6.35, "c": 11.549, "beta": 117.95}, "sites": [["Sn", "4e", 0, 0.1397, 0.25], ["H", "8f", 0.0036, 0.416, 0.8198], ["H", "8f", 0.1654, 0.1173, 0.4524], ["H", "8f", 0.1596, 0.2053, 0.8176], ["H", "8f", 0.1693, 0.2784, 0.331], ["H", "8f", 0.1734, 0.0411, 0.7067], ["H", "8f", 0.1771, 0.3041, 0.1316], ["H", "8f", 0.1741, 0.4199, 0.6166], ["H", "8f", 0.1883, 0.4228, 0.0017], ["C", "8f", 0.0029, 0.1175, 0.9844], ["C", "8f", 0.1463, 0.1256, 0.3481], ["C", "8f", 0.1894, 0.0553, 0.81], ["C", "8f", 0.2069, 0.4375, 0.1055], ["O", "4e", 0, 0.4908, 0.25], ["O", "8f", 0.0015, 0.2516, 0.0626], ["O", "8f", 0.0086, 0.1563, 0.8818]], "relaxed_in": "r²SCAN+rVV10", "before_relaxation": {"source": "a measured one from the Crystallography Open Database", "space_group": "C2/c", "cell": {"a": 16.649, "b": 6.446, "c": 11.544, "beta": 116.77}, "sites": [["Sn", "4e", 0, 0.135, 0.25], ["H", "8f", 0.0017, 0.4233, 0.817], ["H", "8f", 0.1624, 0.1174, 0.4407], ["H", "8f", 0.1626, 0.1836, 0.8184], ["H", "8f", 0.1657, 0.2589, 0.3297], ["H", "8f", 0.1755, 0.0336, 0.7175], ["H", "8f", 0.1839, 0.3325, 0.1325], ["H", "8f", 0.1845, 0.421, 0.6163], ["H", "8f", 0.1974, 0.4302, 0.015], ["C", "8f", 0.0027, 0.1155, 0.9836], ["C", "8f", 0.143, 0.1258, 0.3462], ["C", "8f", 0.1883, 0.0495, 0.8095], ["C", "8f", 0.2103, 0.4478, 0.106], ["O", "4e", 0, 0.486, 0.25], ["O", "8f", 0.0034, 0.2472, 0.064], ["O", "8f", 0.0063, 0.1538, 0.8801]]}}, "values": {"formation_energy_eV_per_atom": -0.503, "energy_above_hull_meV_per_atom": 119, "cohesive_energy_eV_per_atom": 4.4, "band_gap_eV": 3.57, "gap_is_direct": false, "least_direct_gap_eV": 3.63, "density_g_per_cm3": 1.93, "volume_Å3_per_atom": 8.92, "magnetic_order": "none", "formation_energy_with_spin_orbit_eV_per_atom": -0.503, "band_gap_with_spin_orbit_eV": 3.57, "least_direct_gap_with_spin_orbit_eV": 3.63, "covalent_groups_of_non_metals_per_formula_unit": {"H2O": 1, "C3H7": 2, "C2O4": 1}, "dimensions_of_bonding": 1, "is_polar": false, "nearest_neighbours_Å": {"H–O": 0.98, "H–C": 1.09, "C–O": 1.25, "Sn–C": 2.14}, "neighbours": {"Sn": "2 C at 2.14 Å and 5 O (1 at 2.23, 2 at 2.29 and 2 at 2.38 Å) [SnC₂O₅ pentagonal bipyramid]", "H1": "1 O at 0.98 Å, facing 1 O at 1.78 Å (O–H···O 150°)", "H2, H3, H4, H5, H6, H7 and H8": "1 C at 1.09 to 1.10 Å", "C1": "2 O at 1.25 and 1.26 Å (126° apart) and 1 C at 1.55 Å", "C2": "2 H at 1.09 Å (107° apart), 1 C at 1.52 Å and 1 Sn at 2.14 Å (C–C–Sn 116°)", "C3": "2 H at 1.09 and 1.10 Å (106° apart) and 2 C at 1.52 Å (C–C–C 112°)", "C4": "3 H at 1.09 Å and 1 C at 1.52 Å", "O1": "2 H at 0.98 Å (106° apart) and 1 Sn at 2.23 Å", "O2 and O3": "1 C at 1.25 to 1.26 Å and 1 Sn at 2.29 to 2.38 Å (C–O–Sn 116 to 119°)"}, "lowest_mixture_of_other_formulas": [{"formula": "CH4", "space_group": "I-43m", "share_of_atoms": 0.417, "formation_energy_eV_per_atom": -0.258, "structure_is_from": "the Materials Project"}, {"formula": "H2O", "space_group": "R-3", "share_of_atoms": 0.3, "formation_energy_eV_per_atom": -1.067, "structure_is_from": "the Materials Project"}, {"formula": "C", "share_of_atoms": 0.183}, {"formula": "SnO2", "space_group": "P4_2/mnm", "share_of_atoms": 0.1, "formation_energy_eV_per_atom": -1.953, "structure_is_from": "the Materials Project"}], "energy_above_that_mixture_meV_per_atom": 119}, "measured": ["Measured at 100 K: a = 16.649 Å, b = 6.446 Å, c = 11.544 Å and β = 116.77° (Reichelt and Reuter, Acta Crystallographica E, 2014; COD 2239799). The relaxed volume is 3.2% smaller. In the measured cell, the relaxed fractional coordinates put every atom but H within 0.09 Å of its measured place, and every H within 0.22 Å. A measured place of H is often rough, above all where it was found with X-rays, which hardly see H and put it too near the atom that it is bonded to."], "notes_on_the_results": {"notes": ["DFT reaches this structure both by itself and after a learned potential has taken the relaxation's first steps. No distortion of lower symmetry was looked for, except any that an order of spins or orbitals brings, so the crystal may be unstable against one.", "The strongest bonds, judged by their lengths, form chains, and the shortest contact between those is H–O at 1.78 Å. Between atoms other than H it is O–O at 2.68 Å.", "The formation energy is relative to grey Sn, H₂ molecules, graphite and O₂ molecules.", "No moments survive from a start with parallel spins.", "The band gap is indirect, from a point near k = (0, 0.44, 0) to Γ. The least direct gap lies at a point near k = (0, 0.44, 0). Here k is in the reciprocal axes of the conventional cell."]}, "run_times": {"relaxation_and_ground_state": ["The learned potential PET-MAD, first guess at the structure, which DFT may not use (60 atoms): 17 s on 4 vCPUs (Intel Xeon).", "r²SCAN+rVV10 single point, 3 runs (60 atoms): from 7 s (12 k-points) to 15 s (24 k-points, spin-polarised) on 16 vCPUs (AMD EPYC), summing to 36 s.", "r²SCAN+rVV10 relaxation, 4 runs (60 atoms): from 17 s (12 k-points, 6 steps) to 21 s (72 k-points, 2 steps) on 16 vCPUs (AMD EPYC), summing to 79 s.", "r²SCAN+rVV10 single point with band energies, 2 runs (60 atoms, 24 k-points): 13 s (bands at 24 k-points) and 21 s (bands at 62 k-points) on 16 vCPUs (AMD EPYC).", "r²SCAN+rVV10+SOC single point with band energies (60 atoms, 12 k-points, bands at 11 k-points): 20 s on 16 vCPUs (AMD EPYC).", "Together these used 46 vCPU-minutes."]}}